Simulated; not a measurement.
{"formula": "NiThF6", "space_group": "Fm-3m", "property": "electric field gradients and quadrupole couplings", "method": {"name": "r²SCAN+U (U = 2.4 eV on Ni)", "program": "dft", "known_error": "In our tests on 74 crystals, none a known magnet or with a U, 83 quadrupole couplings lay typically 10% from the measured ones, but small ones can be far off, and in four salts with nearly degenerate d orbitals Fe's Mössbauer splittings were mostly 1.6 to 3 times too large."}, "notes": ["The gradients are for atoms at rest. Vzz is the tensor's principal value of largest size. A coupling is the size of eQVzz/h, for the isotope's tabulated quadrupole moment Q (Stone, IAEA, INDC(NDS)-0833, 2021).", "Spin–orbit coupling is left out, which can move the gradients at and beside Th. In our tests it moved some heavy elements' by next to nothing, and Bi's in Bi₂Se₃ by over half.", "We haven't compared a gradient at Th with measurement, so the known error doesn't cover it.", "The gradients are those of the magnetic state, whose order, uneven filling of the orbitals or slight distortion can give a site a gradient or an asymmetry that the structure's symmetry forbids. Where it makes a site's atoms differ, the largest is given. An NQR line leaves out the hyperfine field of that order, which would split it.", "The remaining notes are on the crystal's structure and ground state.", "In our tests on five chlorides and bromides, the gap in r²SCAN with a U was up to 1.5 eV too narrow. We have tested no fluoride, whose gap may be several eV too narrow.", "r²SCAN+U can choose the wrong magnetic order, or give one to a crystal that really has none."], "values": {"sites": {"Ni": {"Vzz_1e21_V_per_m2": 0.0}, "Th": {"Vzz_1e21_V_per_m2": -0.019, "asymmetry": 0.0, "isotope": "229Th", "quadrupole_coupling_size_MHz": 1.46, "highest_NQR_line_MHz": 0.437}, "F": {"Vzz_1e21_V_per_m2": 6.77, "asymmetry": 0.0, "Vzz_axis": "along ⟨100⟩ (along its bonds to Ni and Th)"}}}, "structure": {"cell": {"a": 8.466}, "sites": [["Ni", "4a", 0, 0, 0], ["Th", "4b", 0.5, 0.5, 0.5], ["F", "24e", 0.2362, 0, 0]], "relaxed_in": "r²SCAN+U (U = 2.4 eV on Ni)", "starting_structure": "a calculated one from the Alexandria database"}, "ground_state": {"method": "r²SCAN+U", "program": "dft", "energy_above_hull_meV_per_atom": 101, "magnetic_order": "antiferromagnetic"}, "notes_on_the_results": {"notes": ["Among the atoms of F, Vzz lies along 3 different directions.", "By Löwdin's projections, F's p orbital along the axis of Vzz holds 1.81 electrons, and the two across it 1.91 each on average. These counts move charge from anions to cations, so they compare only between sites with like neighbours, and to about 0.03 electron. In our tests an imbalance of under 0.2 electron followed the gradient poorly."]}, "run_times": {"this_property": ["r²SCAN+U single point with electric field gradients (16 atoms, 256 k-points, spin-polarised): 20 s on 16 vCPUs (Intel Xeon).", "r²SCAN+U single point (16 atoms, 256 k-points, spin-polarised): 23 s on 16 vCPUs (Intel Xeon).", "Together these used 11 vCPU-minutes."]}}